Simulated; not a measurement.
{"formula": "Ba4O3", "space_group": "P-43m", "property": "point defect", "of": {"defect": "C on O's site"}, "method": {"name": "HSE06 supercell at one k-point, with the atoms held where r²SCAN+rVV10 left them after a search in PBEsol, and corrected for its size", "program": "VASP 6.6.1, with our DFT code for the band gap and the permittivities, our DFT code for the step to the valence-band top, and pydefect 0.10.1 for the correction", "known_error": "Only two deep acceptors' levels were checked, which were 0.06 and 0.13 eV deeper than measured. Any check of this hybrid's levels against measurement, here or in the notes, used r²SCAN's step from the supercell's highest filled level to the valence-band top. None was repeated with the hybrid's own step, which is used here. That step is calculated in our DFT code, and is taken to be the same in VASP."}, "notes": ["Charges from +4 to −2 were calculated, in a supercell of 56 atoms whose images lie 12.1 Å apart. There, at one mean-value k-point, away from Γ, VASP relaxed 22 defect structures with PBEsol, and then, with r²SCAN+rVV10, the best at each charge that the defect held. A relaxation stops, often at its first step in the second functional, once it is predicted to gain under 4 meV more in the first or 8 meV in the second, and that gain is counted. One that runs out of steps may have up to 50 meV left. The size correction (after Kumagai and Oba) uses a static permittivity of 18.0, from our DFT code's perturbation theory with r²SCAN. That functional gives this crystal a direct gap of only 0.55 eV, so the permittivity is a rough one, from a coarse k-mesh that avoids the points of high symmetry.", "Each charge's spin was chosen at a k-point that splits degenerate levels, and in PBEsol unless another came close there, so a higher one may be the true one. Only the nearest neighbours are listed, so longer bonds may be left out."], "caution": "Some of these results are doubtful; see the notes after them.", "structure": {"cell": {"a": 6.029}, "sites": [["Ba", "4e", 0.2673, 0.2673, 0.2673], ["O", "3c", 0, 0.5, 0.5]], "relaxed_in": "r²SCAN+rVV10", "starting_structure": "a calculated one from the Alexandria database"}, "values": {"host_band_gap_eV": 0.45, "stable_charges": [0, -1, -2], "transition_levels": [{"charges": "0/-1", "above_valence_band_eV": null, "below_conduction_band_eV": null}, {"charges": "-1/-2", "above_valence_band_eV": null, "below_conduction_band_eV": null}]}, "ground_state": {"method": "r²SCAN+rVV10", "program": "our DFT code", "energy_above_hull_meV_per_atom": 123, "magnetic_order": "none"}, "notes_on_the_results": {"notes": ["VASP then ran HSE06 on three of the defect's structures and on the perfect cell, with the atoms held. Those are the states that were stable in r²SCAN or might become so, and the hybrid hasn't tested any other charge. The valence-band top is the perfect cell's highest level, moved by HSE06's own step from its k-point to the true top, and the gap of 0.5 eV is HSE06's by our DFT code. The step from the perfect cell's highest filled level to the valence-band top is 0.28 eV, by two HSE06 runs in our DFT code on r²SCAN+rVV10's structures: the perfect supercell at its one k-point, and the crystal's own cell on a k-mesh. Having only one k-point shifts that level, usually downwards through the exact exchange, and counting the step from it cancels that error.", "A carrier is widely spread in the hybrid. In so small a cell its exchange with itself and the size correction then make its level too deep, so that isn't settled. In our tests such acceptors came out 0.15 to 0.35 eV deeper than measured.", "As the Fermi level rises through the gap, the defect's charge goes from 0 to −1, then −2. (0/−1) isn't settled, and came out 0.06 eV above the valence-band top and 0.39 eV below the conduction-band bottom. (−1/−2) isn't settled, and came out 0.26 eV above the valence-band top and 0.19 eV below the conduction-band bottom. No positive state was found to be stable in the gap.", "At a charge of −2, it has 4 Ba at 2.67 to 2.70 Å, where O had 4 Ba at 2.56 Å. At a charge of −1, with one unpaired electron and 57% of the atoms' spin on one C and two Ba, it has 4 Ba at 2.66 to 2.70 Å, where O had 4 Ba at 2.56 Å. At a charge of 0, with two unpaired electrons, it has 4 Ba at 2.69 Å, where O had 4 Ba at 2.56 Å.", "At a charge of 0 and −1 a carrier has a wide orbital, which in so small a cell gains up to 0.07 eV too much by exchange with itself, so it may be bound that much less.", "That near the conduction-band bottom, and at so high a charge, (−1/−2) may not lie in the gap at all, given the error of the correction for the cell's size.", "The remaining notes are on the crystal's structure and ground state.", "Another structure of this formula, one from Alexandria in space group R-3m, lies 79 meV per atom below the crystal.", "In r²SCAN+rVV10, a gap as narrow as this crystal's is often half the real one, or less."]}, "run_times": {"this_property": ["Our DFT code, r²SCAN single point, 2 runs (7 atoms): 7 s (54 k-points) and 9 s (256 k-points) on 4 vCPUs (AMD EPYC).", "Our DFT code, r²SCAN single point with band energies, 3 runs (7 atoms, 5×5×5 k-mesh): from 8 s (bands at 10 k-points) to 16 s (bands at 28 k-points) on 4 vCPUs (AMD EPYC), summing to 38 s.", "Our DFT code, HSE06 single point with band energies (7 atoms, 5×5×5 k-mesh, bands at 3 k-points): 62 s on 16 vCPUs (Intel Xeon).", "Our DFT code, r²SCAN single point with band energies (7 atoms, 5×5×5 k-mesh, bands at 4 k-points): 5 s on 4 vCPUs (Intel Xeon).", "Our DFT code, r²SCAN DFPT permittivity and Born charges with their ground state (7 atoms, 54 k-points): 60 s on 4 vCPUs (Intel Xeon).", "Our DFT code, r²SCAN DFPT Γ-point phonons with their ground state (7 atoms, 54 k-points): 5.2 min on 4 vCPUs (Intel Xeon).", "pydefect, finite-size charge corrections, 24 runs: 2 to 3 s each on 4 vCPUs, summing to 50 s.", "Our DFT code, HSE06 single point of the perfect supercell for the step to the valence-band top (56 atoms, 1 k-point): 43 s on 16 vCPUs (Intel Xeon).", "Our DFT code, HSE06 single point with band edges for the step to the valence-band top (7 atoms, 64 k-points): 52 s on 16 vCPUs (Intel Xeon).", "Its runs, timed or not, include those on the perfect crystal, and the semilocal search for the defect's structures."]}}